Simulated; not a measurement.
{"formula": "CaYCuS3", "space_group": "Cmcm", "property": "band gap", "method": {"name": "HSE06, without phonons or spin–orbit coupling, but for the values that name the coupling", "program": "dft", "known_error": "In our tests on 80 compounds of Cu or Ag, HSE06 missed the measured gap by 0.35 eV on average, and was usually too narrow."}, "notes": ["Coordinates of k are in the reciprocal axes of the conventional cell."], "structure": {"cell": {"a": 3.844, "b": 12.569, "c": 10.254}, "sites": [["Ca", "4c", 0, 0.246, 0.25], ["Y", "4a", 0, 0, 0], ["Cu", "4c", 0, 0.5231, 0.25], ["S", "4c", 0, 0.9144, 0.25], ["S", "8f", 0, 0.3599, 0.5764]], "relaxed_in": "r²SCAN", "starting_structure": "a calculated one, made by putting other elements into a structure from the Materials Project or the Crystallography Open Database and relaxing it with the learned potential PET-OMat"}, "values": {"band_gap_eV": 2.18, "gap_type": "indirect", "valence_top_at": "Γ", "conduction_bottom_at": "zone-boundary point k = (0, 1, 0)", "least_direct_gap_eV": 2.46, "least_direct_gap_at": "zone-boundary point k = (0, 1, 0)", "band_gap_with_spin_orbit_eV": 2.18}, "ground_state": {"method": "r²SCAN", "program": "dft", "energy_above_hull_meV_per_atom": 0, "band_gap_eV": 1.53, "magnetic_order": "none"}, "notes_on_the_results": {"notes": ["Spin–orbit coupling doesn't change the gap in r²SCAN on this structure, and so is taken not to change HSE06's."]}, "run_times": {"this_property": ["HSE06 single point with band energies (12 atoms, 48 k-points, bands at 1 k-point): 24 s on 16 vCPUs (AMD EPYC).", "r²SCAN+SOC single point with band energies (12 atoms, 48 k-points, with a search for the band edges over many further k-points): 17 s on 16 vCPUs (AMD EPYC).", "Together these used 11 vCPU-minutes.", "Of these, the runs added for a study of the band edges with spin–orbit coupling (methods run: r²SCAN+SOC) used 4.5 vCPU-minutes.", "A calculation may also rest on runs that weren't added for it."]}}